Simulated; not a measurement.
{"formula": "LaMgNiFeO6", "space_group": "Pc", "property": "magnetic moments under pressure", "method": {"name": "r²SCAN+U (U = 2.4 eV on Ni and 2.5 eV on Fe), from cells of slightly less and more volume with the shape and atoms relaxed, at 0 K", "program": "dft", "known_error": "In our tests of r²SCAN on three strongly magnetic metals, the net moment's fall with pressure was within 12% of the measured one in two of them, but three times too small in YFe₂, and in 29 crystals whose d ln m/d ln V was 1 or more, another meta-GGA found no magnetic order in half, and typically differed by a factor of two in the rest."}, "notes": ["The remaining notes are on the crystal's structure and ground state.", "r²SCAN+U can choose the wrong magnetic order, or give one to a crystal that really has none."], "caution": "The crystal's structure or ground state is in some doubt; see the notes after the results.", "structure": {"cell": {"a": 5.261, "b": 5.4, "c": 9.186, "beta": 125.25}, "sites": [["La", "2a", 0, 0.2201, 0], ["Mg", "2a", 0.4639, 0.3076, 0.4985], ["Ni", "2a", 0.2415, 0.2462, 0.7486], ["Fe", "2a", 0.7465, 0.253, 0.2524], ["O", "2a", 0.0296, 0.4931, 0.805], ["O", "2a", 0.0966, 0.0554, 0.3065], ["O", "2a", 0.4395, 0.486, 0.2031], ["O", "2a", 0.5017, 0.0394, 0.6934], ["O", "2a", 0.5702, 0.2942, 0.0081], ["O", "2a", 0.8584, 0.2344, 0.4918]], "relaxed_in": "r²SCAN+U (U = 2.4 eV on Ni and 2.5 eV on Fe)", "starting_structure": "a calculated one from the Alexandria database"}, "values": {"log_moment_slope_with_log_volume": 0.38, "hydrostatic_bulk_modulus_GPa": 170}, "ground_state": {"method": "r²SCAN+U", "program": "dft", "energy_above_hull_meV_per_atom": 117, "magnetic_order": "ferromagnetic"}, "notes_on_the_results": {"notes": ["With 2% less and more volume (steps of 0.02 in ln V), and the shape and atoms relaxed, in the same magnetic order, the pressure changes by +3.57 and −3.25 GPa, which is a bulk modulus of 170 GPa. Each 1% of volume changes a by 0.30%, b by 0.32% and c by 0.37%, and the angles too.", "The integral of the spin density's size, which is 0.57 μB per atom, changes by −0.75% when squeezed and by +0.77% when stretched, so d ln m/d ln V is 0.38. The net moment doesn't change.", "The remaining notes are on the crystal's structure and ground state.", "The gap depends on the magnetic order: on the k-points of the final runs in r²SCAN+U, an order with opposed spins at +19.2 meV per Ni or Fe atom has a gap of about 0.6 eV, where the given order has none.", "The crystal comes out as a metal with its U, which suits insulators: a U favours moments, and an order of charges or orbitals that would open a gap can be missed."]}, "run_times": {"this_property": ["r²SCAN+U relaxation in a fixed cell, 7 runs (20 atoms, 420 k-points, spin-polarised): from 2.1 min (3 steps) to 3.3 min (5 steps) on 16 vCPUs (AMD EPYC), summing to 18 min."]}}